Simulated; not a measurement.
{"formula": "HfMo2", "space_group": "Fd-3m", "property": "relaxed structure and ground state", "method": {"name": "rev-vdW-DF2", "program": "VASP 6.6.1", "in_general": "The crystal is relaxed with density functional theory in VASP, a plane-wave PAW code, using rev-vdW-DF2, a nonlocal van der Waals functional, with spin. DFT starts from a learned potential's guess (PET-MAD or PET-OMat) where that lies near the starting structure, and from the starting structure too where the guess goes far. A few collinear magnetic orders are tried wherever a moment survives, and the relaxation keeps the starting symmetry unless such an order lowers it. All this is at 0 K, for perfectly ordered crystals, without zero-point energy, spin–orbit coupling or a Hubbard U. VASP gives the energies, forces and stresses, and our own optimiser moves the atoms and the cell, with the stress corrected for the finite cutoff."}, "values": {"volume_Å3_per_atom": 17.78, "density_g_per_cm3": 11.53, "formation_energy_eV_per_atom": -0.151, "band_gap_eV": 0.0, "magnetic_order": "none"}, "structure": {"origin_choice": 2, "cell": {"a": 7.528}, "sites": [["Hf", "8a", 0.125, 0.125, 0.125], ["Mo", "16d", 0.5, 0.5, 0.5]], "relaxed_in": "rev-vdW-DF2", "starting_structure": "a measured one from the Crystallography Open Database", "before_relaxation": {"space_group": "Fd-3m", "origin_choice": 2, "cell": {"a": 7.545}, "sites": [["Hf", "8a", 0.125, 0.125, 0.125], ["Mo", "16d", 0.5, 0.5, 0.5]]}}, "measured": ["Measured at an unlisted temperature: a = 7.545 Å (Rapp, Journal of the Less-Common Metals 21, 27, 1970; COD 1522747). The relaxed volume is 0.7% smaller."], "notes_on_the_results": {"notes": ["Relaxed HfMo₂: space group Fd-3m, 6 atoms in the primitive cell, 17.78 Å³ per atom, 11.53 g/cm³", "Neighbours: Hf has 12 Mo at 3.12 Å and 4 Hf at 3.26 Å. Mo has 6 Mo at 2.66 Å and 6 Hf at 3.12 Å [icosahedron].", "Formation energy: −0.151 eV per atom, from hcp Hf (space group P6_3/mmc) and bcc Mo (space group Im-3m).", "Magnetism: no moments. No lower state came from starting with parallel spins.", "Band gap (rev-vdW-DF2): none, so it is a metal. The density of states at the Fermi level, averaged over about 0.1 eV, is 0.51 per eV per atom."]}, "run_times": {"this_calculation": ["VASP, rev-vdW-DF2 single point, 4 runs (6 atoms): from 24 s (6×6×6 k-mesh, light settings) to 70 s (432 k-points) on 16 vCPUs, summing to 2.8 min.", "The learned potential PET-OMat, finite-difference Hessian to precondition DFT's relaxation (6 atoms): 10 s on 4 vCPUs (AMD EPYC).", "VASP, rev-vdW-DF2 relaxation (6 atoms, 6×6×6 k-mesh, 3 steps): 95 s on 16 vCPUs (AMD EPYC).", "VASP, rev-vdW-DF2 single point with band energies (6 atoms, 432 k-points, bands at 45 k-points): 51 s on 16 vCPUs (Intel Xeon).", "Together these used 85 vCPU-minutes."]}}